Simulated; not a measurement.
{"formula": "K3Ti2NbO8", "space_group": "P-3m1", "property": "band gap", "method": {"name": "HSE06, without phonons or spin–orbit coupling, but for the values that name the coupling", "program": "dft"}, "notes": ["HSE06's band edges were sought on its k-mesh, at points where the ground state's bands lie at or near their edges, and where its own levels pointed to a narrower gap. So a place that symmetry doesn't fix is usually taken from those bands, and is only rough.", "Coordinates of k are in the reciprocal axes of the conventional cell."], "structure": {"cell": {"a": 5.798, "c": 7.435}, "sites": [["K", "1a", 0, 0, 0], ["K", "2d", "1/3", "2/3", 0.3159], ["Ti", "2d", "1/3", "2/3", 0.7502], ["Nb", "1b", 0, 0, 0.5], ["O", "2d", "1/3", "2/3", 0.9776], ["O", "6i", 0.1609, 0.8391, 0.6562]], "relaxed_in": "r²SCAN", "starting_structure": "a calculated one from the Alexandria database"}, "values": {"band_gap_eV": 4.1, "gap_type": "indirect", "valence_top_at": "M", "conduction_bottom_at": "Γ", "least_direct_gap_eV": 4.28, "least_direct_gap_at": "near k = (0.06, 0, 0.11)", "band_gap_with_spin_orbit_eV": 4.07}, "ground_state": {"method": "r²SCAN", "program": "dft", "energy_above_hull_meV_per_atom": 57, "band_gap_eV": 3.06, "magnetic_order": "none"}, "notes_on_the_results": {"notes": ["The gap with spin–orbit coupling is HSE06's, less the 0.03 eV that the coupling takes from the gap in r²SCAN on this structure."], "on_the_method": {"known_error": "In our tests on 35 oxides of early transition metals to which it gave over 4 eV, HSE06's gap was always wider than the measured one, mostly an edge of absorption, by 1.0 eV on average."}}, "run_times": {"this_property": ["HSE06 single point with band energies (14 atoms, 36 k-points, bands at 4 k-points): 20 s on 16 vCPUs (Intel Xeon).", "r²SCAN+SOC single point with band energies (14 atoms, 48 k-points, with a search for the band edges over many further k-points): 10 s on 16 vCPUs (Intel Xeon).", "Together these used 8.0 vCPU-minutes.", "Of these, the runs added for a study of the band edges with spin–orbit coupling (methods run: r²SCAN+SOC) used 2.7 vCPU-minutes.", "A calculation may also rest on runs that weren't added for it."]}}